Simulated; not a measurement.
{"property": "binding energies and charge levels of a defect pair", "host": "4H-SiC", "formula": "SiC", "space_group": "P6_3mc", "defect": "Ga on a site of Si next to Sc on a site of Si", "symbol": "Ga_Si–Sc_Si", "method": "The defects' values and the gaps are calculated by DFT, and not measured. The main ones are the hybrid HSE06's, with r²SCAN's beside them where those were obtained. The program is the DFT code, a plane-wave PAW code, at 420 eV, with one mean-value k-point in each supercell. In every functional the cell is held at r²SCAN's lattice, and the host's sites and the distances between them are r²SCAN's. At each charge r²SCAN relaxed many starts in the small cell (sites, bonds made or broken, spins and random moves), and the best of those in the main cell. HSE06 then relaxed the best few at the charges that might be stable, with further starts where a carrier might settle on one atom. In the main cell the lowest states' energies add r²SCAN's change from that k-point to a 2×2×2 mesh. Charged cells have Kumagai and Oba's correction (Phys. Rev. B 89, 195205), by our own code, with the static permittivity. Band edges are the perfect crystal's in the same functional, a hybrid's from a coarse mesh plus r²SCAN's change to a fine one, and they aren't shifted to the measured gap. As a check of the size, r²SCAN's lowest structures were relaxed again in the large cell. There is no spin–orbit coupling, dispersion term or vibrational energy. Each run's spin is collinear and fixed. Open shells with no net spin were tried only on dangling bonds in a covalent crystal, or where some moments had turned over by themselves. Holes on separate anions were mostly tried only with parallel spins, so their net spin is undecided.", "known_error": "Against 60 measured levels of pairs, most of them in Si and none a deep one in an oxide, this method's HSE06 missed by 0.09 eV on average and by at most 0.42, so close levels or spins may be in the wrong order, and 14 of the 60 came out metastable or at or beyond a band's edge. Against 18 measured binding energies HSE06 missed by 0.21 eV on average and by at most 0.74, nearly always binding too strongly. Other functionals' values weren't checked against measurements. Levels in wide-gap oxides and nitrides are probably less sure, since they move with the share of exact exchange. The large cell moved about 95% of r²SCAN's levels and bindings by 0.09 eV or less, though it tends to move a layered host's further. Searching 61 defects again, with three times the random moves, found a lower state in HSE06 for 5 of them, by 0.2 to 0.5 eV, and at 7 of 183 stable charges.", "definitions": "The two parts are nearest neighbours of their kinds of site, and an interstitial lies beside its partner or on an atom beside it. A binding energy is the separate parts' energy less the pair's, so it's positive where they attract. At a fixed charge the parts share it in the cheapest way that their counted states allow, which may leave a hole (h⁺) or an electron (e⁻) to the crystal. At a given Fermi level each has its own stable charge, and electrons come and go at that level. A neutral defect is the lowest of its neutral state and its charged ones with their carriers given to the crystal, at the band's edge or self-trapped. Each charge has the lowest sites, shape and spin that were found for it, so a level may join states on unlike sites. Levels are thermodynamic. Stable charges, structures and unlabelled values are HSE06's. A level at or just beyond an edge is of a localised state, and may lie inside the real gap, above all where HSE06's is too narrow. Another functional's values are for the same charges, from its own valence band, and may lie outside its own gap. They're left out where no such state was obtained in it, or its lowest isn't counted. A state isn't counted if a carrier has over 30% of its weight spread on the far half of the atoms, so shallow, hydrogen-like levels are missing, and such a donor or acceptor shows as charged across the gap. Nor is one in which the host breaks down at an extreme charge, by joining its anions with more holes than the parts bring or by further atoms leaving their sites, though most that have a milder charge's shape do count, as do most pairs with v_O at +2. Such states weren't searched in full. A state's energy is its cell's less the perfect cell's, with its electrons exchanged at the valence band's top and no reservoir for its atoms. Its nearest atoms are in Å from its middle. An atom's moment is the spin in its share of the cell, which can be a neighbour's dangling bond's. A small v is a vacancy.", "notes_with_values_in_HSE06_unless_they_name_another_method": ["Some of these results are doubtful; see the notes after them."], "band_gap_eV": {"HSE06": 3.14, "r2SCAN": 2.6}, "binding_energies": {"at_fixed_charge": [{"reaction": "Ga_Si(0) + Sc_Si(0) → Ga_Si–Sc_Si(0)", "binding_eV": {"HSE06": 0.37, "r2SCAN": 0.22}}, {"reaction": "Ga_Si(-1) + Sc_Si(0) → Ga_Si–Sc_Si(-1)", "binding_eV": {"HSE06": 0.26, "r2SCAN": 0.22, "r2SCAN_in_the_large_cell": 0.26}}, {"reaction": "Ga_Si(-1) + Sc_Si(-1) → Ga_Si–Sc_Si(-2)", "binding_eV": {"HSE06": -0.48, "r2SCAN": -0.48, "r2SCAN_in_the_large_cell": -0.46}}], "by_fermi_level_in_HSE06": [{"fermi_level": "the valence band's top", "reaction": "Ga_Si(0) + Sc_Si(0) → Ga_Si–Sc_Si(0)", "binding_eV": {"HSE06": 0.37}}, {"fermi_level": "mid-gap", "reaction": "Ga_Si(-1) + Sc_Si(-1) → Ga_Si–Sc_Si(-2)", "binding_eV": {"HSE06": -0.48}}, {"fermi_level": "the conduction band's bottom", "reaction": "Ga_Si(-1) + Sc_Si(-1) → Ga_Si–Sc_Si(-2)", "binding_eV": {"HSE06": -0.48}}], "between_neutral_defects_in_HSE06": {"binding_eV": {"HSE06": 0.37}, "with_their_carriers_in_the_crystal": []}, "further_apart_in_r2SCAN": {"charge": -2, "about": "Some pairings beyond nearest neighbours, on the nearest pair's kinds of site, each relaxed once at its spin, with no search. A negative energy means that it's bound more strongly.", "pairings": [{"sites_apart_Å": 4.36, "energy_above_the_nearest_pair_eV": {"r2SCAN": -0.2}}, {"sites_apart_Å": 4.36, "energy_above_the_nearest_pair_eV": {"r2SCAN": -0.19}}, {"sites_apart_Å": 4.36, "energy_above_the_nearest_pair_eV": {"r2SCAN": -0.17}}]}}, "stable_charges_in_HSE06": [0, -1, -2], "charge_transition_levels": [{"transition": "(0/-1)", "above_valence_band_eV": {"HSE06": 0.34, "r2SCAN": 0.11, "r2SCAN_in_the_large_cell": 0.13}, "below_conduction_band_in_HSE06_eV": 2.8}, {"transition": "(-1/-2)", "above_valence_band_eV": {"HSE06": 1.21, "r2SCAN": 0.93, "r2SCAN_in_the_large_cell": 0.91}, "below_conduction_band_in_HSE06_eV": 1.93}], "parts_alone": {"Ga_Si": {"stable_charges_in_HSE06": [0, -1], "charge_transition_levels": [{"transition": "(0/-1)", "above_valence_band_eV": {"HSE06": 0.23, "r2SCAN": 0.11}, "below_conduction_band_in_HSE06_eV": 2.91}]}, "Sc_Si": {"stable_charges_in_HSE06": [0, -1], "charge_transition_levels": [{"transition": "(0/-1)", "above_valence_band_eV": {"HSE06": 0.47, "r2SCAN": 0.23, "r2SCAN_in_the_large_cell": 0.2}, "below_conduction_band_in_HSE06_eV": 2.67}], "levels_at_or_just_beyond_an_edge_in_HSE06": [{"transition": "(+1/0)", "above_valence_band_eV": {"HSE06": -0.04, "r2SCAN": -0.22}, "below_conduction_band_in_HSE06_eV": 3.18}]}}, "states": [{"method": "HSE06", "charge": 2, "stable_for_fermi_levels_eV": null, "net_spin_μB": 0, "structure": "One Ga lies on a 4-fold site of Si, with 4 C at 1.98 to 2.00 Å. One Sc lies on a 4-fold site of Si, with 5 C at 2.12 to 2.90 Å. Those two atoms are 2.94 Å apart.", "energy_eV": {"HSE06": -4640.333}, "of_which_Kumagai_Oba_correction_eV": 0.674}, {"method": "HSE06", "charge": 1, "stable_for_fermi_levels_eV": null, "net_spin_μB": 3, "structure": "One Sc lies on a 4-fold site of Si, with 5 C at 2.09 to 2.91 Å. One Ga lies on a 4-fold site of Si, with 4 C at 1.99 to 2.00 Å. Those two atoms are 2.96 Å apart. Its largest moments, in μB, are 0.55 on C, 0.54 on C, 0.22 on Sc, 0.15 on C and 0.13 on C.", "energy_eV": {"HSE06": -4640.978}, "of_which_Kumagai_Oba_correction_eV": 0.217}, {"method": "HSE06, with r²SCAN's change to the finer mesh in its energy", "charge": 0, "stable_for_fermi_levels_eV": [0.0, 0.34], "net_spin_μB": 0, "structure": "One Sc lies on a 4-fold site of Si, with 5 C at 2.09 to 2.89 Å. One Ga lies on a 4-fold site of Si, with 4 C at 1.97 to 2.01 Å. Those two atoms are 2.96 Å apart. Its largest moments, in μB, are 0.55 on C and -0.54 on C. With opposed moments it may be a broken-symmetry stand-in, in which case the true spin state and the gaps to other spins may differ.", "energy_eV": {"HSE06": -4641.072}, "of_which_Kumagai_Oba_correction_eV": 0, "nearest_atoms": ["Sc 0.78 -0.42 1.18", "Ga -0.78 0.42 -1.18", "C -0.75 2.30 -1.79", "C -2.40 -0.55 -1.78", "C 0.89 -0.54 -1.71", "C -1.04 0.57 0.80", "C 0.79 -2.45 0.71", "C 2.64 0.58 0.67", "C 0.78 -0.47 3.36"], "next_state_found": {"method": "HSE06, with r²SCAN's change to the finer mesh in its energy", "higher_by_eV": {"HSE06": 0.02}, "net_spin_μB": 2, "structure": "One Sc lies on a 4-fold site of Si, with 5 C at 2.09 to 2.89 Å. One Ga lies on a 4-fold site of Si, with 4 C at 1.97 to 2.01 Å. Those two atoms are 2.96 Å apart. Its largest moments, in μB, are 0.54 on C, 0.52 on C and 0.22 on Sc."}}, {"method": "HSE06, with r²SCAN's change to the finer mesh in its energy", "charge": -1, "stable_for_fermi_levels_eV": [0.34, 1.21], "net_spin_μB": 1, "structure": "One Sc lies on a 4-fold site of Si, with 4 C at 2.10 to 2.17 Å. One Ga lies on a 4-fold site of Si, with 4 C at 1.98 to 2.00 Å. Those two atoms are 2.98 Å apart. Its largest moments, in μB, are 0.57 on C and 0.11 on Sc.", "energy_eV": {"HSE06": -4640.734}, "of_which_Kumagai_Oba_correction_eV": 0.062, "nearest_atoms": ["Sc 0.75 -0.43 1.21", "Ga -0.75 0.43 -1.21", "C -0.72 2.32 -1.82", "C -2.37 -0.53 -1.81", "C 0.91 -0.52 -1.75", "C -1.04 0.60 0.76", "C 0.82 -2.46 0.68", "C 2.54 0.53 0.68", "C 0.80 -0.46 3.38"], "next_state_found": {"method": "HSE06, with r²SCAN's change to the finer mesh in its energy", "higher_by_eV": {"HSE06": 0.08}, "net_spin_μB": 1, "structure": "One Sc lies on a 4-fold site of Si, with 4 C at 2.10 to 2.14 Å. One Ga lies on a 4-fold site of Si, with 4 C at 1.97 to 2.00 Å. Those two atoms are 3.03 Å apart. Its largest moments, in μB, are 0.54 on C, 0.12 on C and 0.10 on Sc."}}, {"method": "HSE06, with r²SCAN's change to the finer mesh in its energy", "charge": -2, "stable_for_fermi_levels_eV": [1.21, 3.14], "net_spin_μB": 0, "structure": "One Ga lies on a 4-fold site of Si, with 4 C at 1.97 to 2.01 Å. One Sc lies on a 4-fold site of Si, with 4 C at 2.09 to 2.12 Å. Those two atoms are 3.14 Å apart.", "energy_eV": {"HSE06": -4639.526}, "of_which_Kumagai_Oba_correction_eV": 0.47, "nearest_atoms": ["Ga 0.00 -0.88 1.30", "Sc 0.00 0.88 -1.30", "C 0.00 1.02 0.79", "C 1.63 -1.82 0.62", "C -1.63 -1.83 0.62", "C 0.00 -0.89 3.31", "C 1.75 -0.11 -1.94", "C 0.00 2.90 -1.93", "C -1.75 -0.12 -1.94"], "next_state_found": {"method": "HSE06, with r²SCAN's change to the finer mesh in its energy", "higher_by_eV": {"HSE06": 0.1}, "net_spin_μB": 0, "structure": "One Sc lies on a 4-fold site of Si, with 4 C at 2.06 to 2.15 Å. One Ga lies on a 4-fold site of Si, with 4 C at 1.96 to 2.01 Å. Those two atoms are 3.07 Å apart."}}], "search": {"charges_tried": [-4, -3, -2, -1, 0, 1, 2, 3, 4], "r2SCAN_relaxations_in_the_small_cell": 453, "r2SCAN_relaxations_in_the_main_cell": 33, "HSE06_relaxations": 13}, "host_crystal": {"lattice": "relaxed in r²SCAN", "primitive_cell_Å": ["3.0775 0.0000 0.0000", "-1.5388 2.6652 0.0000", "0.0000 0.0000 10.0765"], "atoms_Å": ["Si 0.0000 0.0000 10.0762", "Si 0.0000 0.0000 5.0380", "Si 0.0000 1.7768 2.5194", "Si 1.5388 0.8884 7.5577", "C 0.0000 0.0000 1.8885", "C 0.0000 0.0000 6.9268", "C 0.0000 1.7768 4.4143", "C 1.5388 0.8884 9.4526"], "static_permittivity_in_r2SCAN_xx_yy_zz": [9.7, 9.7, 10.4], "supercells": {"small": {"atoms": 96, "nearest_image_Å": 10.7}, "main": {"atoms": 160, "nearest_image_Å": 12.3, "matrix": [[0, 4, 0], [2, -1, -1], [-5, -2, 0]], "k_point": [0.188, 0.145, 0.25]}, "large": {"atoms": 320, "nearest_image_Å": 15.9}}}, "notes_on_the_results": {"notes_with_values_in_HSE06_unless_they_name_another_method": ["Ga_Si–Sc_Si(0) has another spin within 0.1 eV, so its spin is undecided.", "Sc_Si(+1) has another spin within 0.1 eV, so its spin is undecided."]}, "run_times": ["search of many r²SCAN relaxations, four at a time, in the small cell, 13 runs (96 atoms): 488 to 1,241 s each on 16 vCPUs (AMD EPYC).", "r²SCAN relaxation, in the main cell, 37 runs: 28 to 148 s each on 8 vCPUs (AMD EPYC, Intel Xeon).", "HSE06 band edges, in the primitive cell (8 atoms): 8 s on 32 vCPUs (AMD EPYC).", "r²SCAN band edges, in the primitive cell, 2 runs (8 atoms): 6 to 10 s each on 32 vCPUs (AMD EPYC).", "HSE06 relaxation, in the main cell, 14 runs: 5 to 14 s each on one H100.", "r²SCAN single point, in the main cell on 2×2×2 k-points, 27 runs: 35 to 106 s each on 16 vCPUs (AMD EPYC, Intel Xeon).", "r²SCAN single point, in the main cell, 11 runs: 18 to 49 s each on 8 vCPUs (AMD EPYC, Intel Xeon).", "r²SCAN relaxation, in the large cell: 31 s on 32 vCPUs (AMD EPYC).", "r²SCAN relaxation, in the large cell, 4 runs: 5 to 11 s each on one H100."]}